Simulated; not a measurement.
{"formula": "La2PdCu3Ge4", "space_group": "P-4m2", "property": "orbital make-up of the electronic states", "method": {"name": "r²SCAN, with Löwdin's projections of the states", "program": "our DFT code", "known_error": "In our tests on 61 crystals, our DFT code and VASP agreed within 0.05 eV on a centre and 1 point on a share nine times in ten, but another choice of orbitals often changes a share by 10 to 60% of itself, and typically moves a centre by 0.1 eV, or by 0.3 for an early metal's d and 0.7 for a metal's p."}, "notes": ["Our DFT code projects the states on free atoms' orbitals, made orthogonal by Löwdin's method, and our own script averages over energy, so counts and shares are approximate.", "A shell's centre is the mean energy of the middle 80% of its filled states, over all its element's atoms, and its marks are the means around their 10% and 90% points. Its count includes its share of the bonds, so a formally empty shell has one too.", "Energies are from the Fermi level, and states are counted down to −12 eV, or −17 for La 5d, Ge 4s and Ge 4p. A shell may have gaps between its marks, so its centre is a mean and needn't be a level. Weight in a distant band can pull a mark far out, and the centre too.", "Densities of states are of both spins, and are converged to about 5%, except beside narrow peaks and in dips. Those at the Fermi level are averaged over about 0.1 eV, so beside a steep edge they take in its tail.", "The rest of the states lies in shells that aren't named, such as most elements' outer s, or in no orbital, as between the atoms. Most metals' empty p shells aren't projected on, so their neighbours' counts and shares take in part of that weight.", "The d shell of La is wide enough to take in part of the neighbours' states, so its weight in the filled states and at the Fermi level can be too high.", "The f shell of La is empty in the free atom, so its count is mixed in from other states, and its weight in the filled states and at the Fermi level depends much on the projection."], "values": {"filled_shells": {"La 5d": {"electrons_per_atom": 2.2, "centre_eV": -2.63, "lower_mark_eV": -8.1, "upper_mark_eV": -0.4}, "La 4f": {"electrons_per_atom": 0.2, "centre_eV": -1.9, "lower_mark_eV": -5.4, "upper_mark_eV": -0.2}, "Pd 4d": {"electrons_per_atom": 9.2, "centre_eV": -3.43, "lower_mark_eV": -4.8, "upper_mark_eV": -1.6}, "Cu 3d": {"electrons_per_atom": 9.7, "centre_eV": -3.43, "lower_mark_eV": -4.3, "upper_mark_eV": -2.4}, "Ge 4s": {"electrons_per_atom": 1.5, "centre_eV": -8.61, "lower_mark_eV": -10.4, "upper_mark_eV": -2.9}, "Ge 4p": {"electrons_per_atom": 3.0, "centre_eV": -2.99, "lower_mark_eV": -5.9, "upper_mark_eV": -0.6}}, "states_at_the_fermi_level_per_eV_per_atom": 0.37, "mean_states_per_eV_per_atom_in_ranges_from_the_fermi_level": {"−1.5 to 0 eV": 0.54, "−0.3 to 0 eV": 0.44, "0 to 0.3 eV": 0.35, "0 to 1.5 eV": 0.3}, "shares_at_the_fermi_level_percent": {"Ge 4p": 39, "La 5d": 27, "Cu 3d": 10, "Pd 4d": 9, "Ge 4s": 4, "La 4f": 4, "the rest": 7}, "states_at_the_fermi_level_per_eV_per_atom_of_its_element": {"La 5d": 0.5, "La 4f": 0.08, "Pd 4d": 0.31, "Cu 3d": 0.12, "Ge 4s": 0.041, "Ge 4p": 0.36}}, "structure": {"cell": {"a": 4.298, "c": 10.006}, "sites": [["La", "2g", 0, 0.5, 0.2519], ["Pd", "1a", 0, 0, 0], ["Cu", "1b", 0.5, 0.5, 0], ["Cu", "2g", 0, 0.5, 0.6243], ["Ge", "1c", 0.5, 0.5, 0.5], ["Ge", "1d", 0, 0, 0.5], ["Ge", "2g", 0, 0.5, 0.8685]], "relaxed_in": "r²SCAN", "starting_structure": "a calculated one from the Alexandria database"}, "ground_state": {"method": "r²SCAN", "program": "our DFT code", "energy_above_hull_meV_per_atom": 36, "magnetic_order": "none"}, "notes_on_the_results": {"notes": ["Within 1.5 eV of the Fermi level the density of states, per eV and atom and averaged over about 0.1 eV, is highest (0.64) at −1.35 eV. Within 1.5 eV of the Fermi level it is lowest (0.20) at +1.20 eV."]}, "run_times": {"this_property": ["Our DFT code, r²SCAN single point with density of states (10 atoms, 256 k-points, 1,575-point k-mesh for the density of states): 29 s on 16 vCPUs (AMD EPYC)."]}}